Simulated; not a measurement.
{"material": "amorphous Fe₅₉Mn₁₇Ta₁₆Mo₈", "nominal_atomic_percent": {"Fe": 59.0, "Mn": 17.0, "Mo": 8.0, "Ta": 16.0}, "how_its_cells_were_made": "The learned potential PET-OMat-S 1.0 cooled 4 melts of about 100 atoms (starting temperature 1700 to 1900 K) at 13 to 41 K/ps, with its pressure corrected to DFT's, to 45% of their starting temperature, and then to 300 K in a few ps. VASP, in r²SCAN at one k-point, with collinear spin from a ferromagnetic start, then relaxed each glass's atoms and volume at 0 K. So fast a quench leaves more disorder than a real glass has, and the composition may really crystallise or unmix.", "cell": "Number 1 of 4. One cell's values scatter about the glass's.", "atoms_in_the_cell": {"Fe": 58, "Mn": 16, "Mo": 8, "Ta": 16}, "structure": {"method": "A learned potential's quench, relaxed in r²SCAN by VASP.", "cubic_cell_side_angstrom": 10.958, "positions_angstrom": {"Fe": [[0.01, 7.63, 7.59], [2.6, 8.46, 10.67], [6.31, 4.53, 3.48], [5.7, 3.98, 0.99], [2.55, 6.41, 0.77], [4.78, 7.91, 6.4], [10.49, 10.13, 8.17], [2.79, 1.43, 0.92], [3.78, 10.16, 7.01], [9.58, 1.84, 2.48], [10.23, 5.96, 3.13], [6.41, 6.24, 1.49], [0.15, 8.86, 10.17], [9.09, 9.05, 0.62], [9.24, 0.85, 0.09], [4.66, 1.06, 5.11], [1.14, 9.73, 3.56], [0.68, 4.69, 4.89], [1.74, 6.42, 9.37], [9.62, 8.57, 3.07], [3.07, 4.16, 8.67], [7.12, 7.87, 5.98], [9.4, 3.48, 10.01], [3.19, 6.31, 4.91], [1.33, 5.44, 7.06], [5.54, 5.73, 5.57], [3.86, 5.99, 7.53], [8.36, 10.73, 2.25], [6.92, 7.78, 10.44], [2.21, 10.07, 1.28], [9.99, 5.44, 8.5], [0.11, 3.74, 2.6], [0.78, 4.04, 9.25], [6.09, 6.69, 8.12], [1.78, 0.49, 7.88], [5.71, 9.92, 5.37], [9.66, 8.53, 5.57], [2.86, 7.95, 2.77], [10.84, 2.39, 4.7], [10.04, 10.93, 4.24], [2.24, 2.14, 9.6], [9.87, 6.08, 5.87], [10.58, 0.85, 6.49], [4.5, 2.88, 10.25], [9.62, 7.14, 10.07], [8.33, 10.26, 6.45], [7.71, 9.35, 4.18], [6.05, 10.58, 2.71], [2.27, 3.46, 3.67], [1.48, 2.87, 7.05], [10.2, 3.73, 6.9], [4.18, 8.11, 8.89], [7.2, 8.5, 1.93], [5.46, 4.18, 8.03], [5.07, 1.05, 0.9], [8.61, 2.03, 6.16], [1.62, 5.66, 2.81], [3.14, 9.02, 4.94]], "Mn": [[1.02, 0.12, 10.33], [6.26, 3.15, 5.62], [1.87, 9.2, 8.55], [2.42, 7.75, 6.92], [7.01, 2.1, 2.3], [8.67, 9.44, 9.35], [0.98, 9.72, 6.13], [6.4, 0.91, 6.88], [10.73, 10.52, 1.65], [7.24, 2.43, 10.72], [8.81, 6.74, 1.28], [1.19, 1.28, 2.8], [8.31, 0.67, 8.62], [0.31, 2.43, 0.45], [7.78, 3.14, 8.21], [5.94, 1.32, 9.11]], "Mo": [[8.47, 7.5, 7.93], [5.29, 7.84, 3.71], [10.69, 1.76, 8.81], [4.21, 5.63, 2.52], [3.94, 1.89, 7.58], [7.35, 1.0, 4.43], [8.85, 3.93, 4.39], [7.71, 5.15, 6.73]], "Ta": [[7.87, 6.57, 3.83], [10.87, 5.27, 0.41], [3.82, 10.8, 9.86], [3.68, 10.64, 3.11], [4.59, 2.56, 3.09], [4.75, 8.56, 0.96], [0.53, 7.88, 1.55], [8.41, 4.22, 1.7], [3.62, 3.9, 5.8], [6.24, 9.51, 8.17], [7.62, 5.3, 10.0], [2.14, 1.03, 5.29], [0.88, 7.4, 4.72], [6.84, 10.53, 0.07], [2.6, 3.94, 0.76], [4.6, 5.86, 10.3]]}}, "density": {"method": "The volume that VASP's r²SCAN gave after the learned potential's quench.", "known_error": "Against 31 measured amorphous metals it was 3% high on average, and its root-mean-square error in a change was 9%.", "g_per_cm3": 9.82}}